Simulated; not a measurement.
{"formula": "BaLaRu2Ge2", "space_group": "P4mm", "property": "electric field gradients and quadrupole couplings", "method": {"name": "r²SCAN", "program": "dft", "known_error": "In our tests on 74 crystals, 83 quadrupole couplings of various elements lay typically 10% from the measured ones, and within 25% four times in five, though small ones can be far off."}, "notes": ["The gradients are for atoms at rest. Vzz is the tensor's principal value of largest size. A coupling is the size of eQVzz/h, for the isotope's tabulated quadrupole moment Q (Stone, IAEA, INDC(NDS)-0833, 2021). A site's number counts its element's sites in the structure's order."], "caution": "Some of these results are doubtful; see the notes after them.", "structure": {"cell": {"a": 4.351, "c": 7.875}, "sites": [["Ba", "1a", 0, 0, 0], ["La", "1b", 0.5, 0.5, 0.4004], ["Ru", "2c", 0.5, 0, 0.6625], ["Ge", "1a", 0, 0, 0.5074], ["Ge", "1b", 0.5, 0.5, 0.8185]], "relaxed_in": "r²SCAN", "starting_structure": "a calculated one from the Open Quantum Materials Database"}, "values": {"sites": {"Ba": {"Vzz_1e21_V_per_m2": -7.87, "asymmetry": 0.0, "isotope": "137Ba", "quadrupole_coupling_size_MHz": 44.9, "highest_NQR_line_MHz": 22.5}, "La": {"Vzz_1e21_V_per_m2": 4.2, "asymmetry": 0.0, "Vzz_axis": "along c (towards a neighbouring Ge)", "isotope": "139La", "quadrupole_coupling_size_MHz": 20.9, "highest_NQR_line_MHz": 4.49}, "Ru": {"Vzz_1e21_V_per_m2": 6.01, "asymmetry": 0.3, "isotope": "101Ru", "quadrupole_coupling_size_MHz": 66.9, "highest_NQR_line_MHz": 19.7}, "Ge1": {"Vzz_1e21_V_per_m2": 0.13, "asymmetry": 0.0, "isotope": "73Ge", "quadrupole_coupling_size_MHz": 0.612, "highest_NQR_line_MHz": 0.102}, "Ge2": {"Vzz_1e21_V_per_m2": 0.77, "asymmetry": 0.0, "isotope": "73Ge", "quadrupole_coupling_size_MHz": 3.64, "highest_NQR_line_MHz": 0.607}}}, "ground_state": {"method": "r²SCAN", "program": "dft", "energy_above_hull_meV_per_atom": 40, "magnetic_order": "none"}, "notes_on_the_results": {"notes": ["At Ba, Ru, Ge1 and Ge2, a coarser mesh of k-points may change the gradient by up to a quarter, or by 0.04 × 10²¹ V/m² where it is small."]}, "run_times": {"this_property": ["r²SCAN single point with electric field gradients (6 atoms, 2,700 k-points): 22 s on 16 vCPUs (AMD EPYC).", "r²SCAN single point with electric field gradients (6 atoms, 1,280 k-points): 46 s on 4 vCPUs (AMD EPYC).", "Together these used 8.9 vCPU-minutes."]}}